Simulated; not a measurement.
{"formula": "BiCmO2Cl2", "space_group": "P4mm", "property": "magnetocrystalline anisotropy and orbital moments", "method": {"name": "r²SCAN with spin–orbit coupling, in the projected form, self-consistently", "program": "dft", "known_error": "On insulators with first-row d³ or high-spin d⁵ ions in our tests, it missed the measured anisotropy by up to 0.35 meV per magnetic atom. On eight of those in the DFT code, second variation missed by up to 0.13 meV, which was half of that crystal's measured value, and gave the wrong sign for one with a tiny anisotropy. r²SCAN has no unique form for spins that can tilt. On 60 random magnets with small cells, in the DFT code but with older PAW data and coarser k-meshes, the spin–orbit part in its multicollinear form, which we trust less, differed from the projected form's by a median of 21%, and had the other sign for 6."}, "notes": ["In the calculated order, spins are opposed in all of the Cm–Cm pairs at 3.94 Å and in none at 5.57 Å. The real crystal's pattern can be another.", "The anisotropy is for 0 K, and includes the dipolar energy.", "The remaining notes are on the crystal's structure and ground state.", "Nearly all the compounds of Cm from which the hull is built are copies of like elements' compounds, so a missing competing phase is likelier than usual.", "With spin–orbit coupling a gap in r²SCAN is usually too narrow, so it needn't be nearer the real one than the gap without.", "r²SCAN can choose the wrong magnetic order, or give one to a crystal that really has none."], "structure": {"cell": {"a": 3.941, "c": 7.105}, "sites": [["Bi", "1a", 0, 0, 0], ["Cm", "1b", 0.5, 0.5, 0.3472], ["O", "2c", 0.5, 0, 0.1647], ["Cl", "1a", 0, 0, 0.5091], ["Cl", "1b", 0.5, 0.5, 0.7829]], "relaxed_in": "r²SCAN", "starting_structure": "a guess, made by putting other elements into another crystal's structure, with its cell estimated from like compounds, by learned potentials and a fit to DFT's volumes"}, "values": {"anisotropy_constant_MJ_per_m3": 0.79, "anisotropy_energy_meV_per_magnetic_atom": 0.54, "easy_axis": "c", "direction_is_clear_of_the_known_error": true}, "ground_state": {"method": "r²SCAN", "program": "dft", "energy_above_hull_meV_per_atom": 0, "magnetic_order": "antiferromagnetic"}, "notes_on_the_results": {"notes": ["The anisotropy is from self-consistent runs with spin–orbit coupling, which is too strong in a 5f shell for second variation. In r²SCAN, without the coupling, the spin moments within atomic spheres are Cm ±6.43 μB. Without spin–orbit coupling, and on a rough k-mesh, the gap is about 3.2 eV. With the coupling, the narrowest in the self-consistent runs is 2.30 eV.", "The easy axis is c. Spins at right angles to it, along [110], cost 0.54 meV per magnetic atom more, so K = 0.79 MJ/m³. Within the plane, [110] is easier than a by 0.10 meV per magnetic atom.", "The half-filled 5f shell's orbital moment isn't found here, so no magnetisation, anisotropy field or hardness is given. None of our tests had such a shell.", "The dipolar part is summed over the spin density of the run without spin–orbit coupling. It leaves out each atom's field on itself, taking an atom to be all the points that lie nearest to it.", "In its projected form, r²SCAN sees the spin density only along the direction that is being tested, so a tilt of the spins away from that direction has no exchange field.", "The finest k-mesh has 147 points, with a smearing of 0.05 eV. The directions are compared by their free energies at that smearing. The PAW data and the cutoff, of 594 eV, are the defaults of the DFT code.", "The remaining notes are on the crystal's structure and ground state.", "Without spin–orbit coupling, a wide gap in r²SCAN of an oxide of Bi is typically within about 10% of the measured edge of absorption."]}, "run_times": {"this_property": ["r²SCAN single point (12 atoms, 75 k-points, spin-polarised): 11 s on 8 vCPUs (Intel Xeon).", "NumPy and SciPy, dipolar sum over the spin density: 4 s on 8 vCPUs (Intel Xeon).", "r²SCAN single point with force-theorem magnetic anisotropy, continued from the converged state (12 atoms, 75 k-points, spin-polarised): 42 s on 8 vCPUs (Intel Xeon).", "r²SCAN+SOC single point, 6 runs (12 atoms, non-collinear): from 22 s (75 k-points) to 58 s (147 k-points) on 8 vCPUs (Intel Xeon), summing to 4.0 min.", "Together these used 39 vCPU-minutes."]}}